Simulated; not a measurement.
{"subject": "A step of wet etching: the Si–N bond of Si(NH₂)₃–NHSiH₃, attacked in water by H₃O⁺ (hydrolysis), with 3 further water molecules", "context": "The cluster is a free molecule that stands for one site of silicon nitride, with no lattice to hold it. The etchant is met in acid baths. Clusters and etchants are crossed systematically, so this needn't be a workable etch, and one step's rate isn't a film's etch rate.", "cluster_smiles": "N[Si:1](N)(N)[NH:2][SiH3]", "etchant_smiles": "[OH3+:3]", "numbered_atoms": "1 is the centre, 2 leaves it, and 3 or an atom like it attacks. Protons on N, O, S and halogens are free to move, so the names are of the starting forms.", "total_charge": 1, "method": {"search": "A learned potential (OrbMol-v2), with a correction for the solvent that we fitted to DFT, searched at random for the complexes, intermediates and saddles, with protons passing directly or by way of the other molecules. It kept only paths on which the named etchant breaks the named bond, though a water may bind the centre too, and which leave the cluster's other bonds whole. So an attack by another of the molecules, on another bond or on a capping group may be faster. Most of that search ran on a quicker network that we taught to copy the potential, which then refined the lowest. All structures are closed shells, so no path by way of radicals, or of the solid's own electrons and holes, was searched.", "structures_and_vibrations": "B3LYP-D4 in PySCF, in a C-PCM continuum of water with SMD's radii (but at least 2 Å for metals), then converged the lowest candidates, followed each saddle downhill to both its ends by relaxations in short steps, and gave the vibrations, by differences of its forces. Its basis is def2-SVP on H to F, and def2-TZVP on heavier atoms without the main groups' f functions, with diffuse functions on N, chalcogens and halogens. Every structure, vibration and energy here is from DFT or beyond. ", "energies": "Final energies are single points by PySCF, in the def2-TZVPD basis with density fitting, in SMD's continuum of water at 25 °C, with SMD18's radii for Br and I and at least 2 Å for each metal. Elements past Kr have def2's scalar-relativistic core potentials, and there is no other relativity, no spin–orbit coupling and no counterpoise correction. The second continuum is C-PCM, with 1.2 times the van der Waals radii (1.32 Å for H, and at least 2.4 Å for metals) and no surface tensions. The values in a vacuum are on the same structures. There most ions with two or more negative charges don't bind their last electrons, which only the basis holds in. CCSD(T) is a composite estimate of its basis limit in a vacuum, with ωB97M-V's solvation energy added: Hartree–Fock in quadruple zeta, MP2's correlation extrapolated from triple and quadruple zeta (both by PySCF), and Psi4's DLPNO-CCSD(T) less its local MP2 in triple zeta, with its normal cut-offs, but for a tight one on pairs and looser ones on triples. The bases are jun-cc-pV(n+d)Z for H, B to F and Al to Cl, cc-pwCVnZ for the d block, and aug-cc-pwCVnZ less its highest diffuse shell for the heavier p block, with core potentials from Cu on. The d block's outer cores and the heavier p block's d shells are correlated, and other cores are frozen. On 14 small reactions of ours, the local approximation was 0.014 eV (0.6% of their mean size) from canonical CCSD(T) on average, and at most 0.04 eV (3%), and bound every complex a little too weakly.", "charges_and_bond_orders": "Charges, Wiberg's bond orders (both in intrinsic atomic orbitals) and frontier levels are ωB97M-V's in SMD. Atoms are numbered by their lines in that point's own structure, and angles are in degrees.", "free_energies": "A free energy adds to each method's energy the zero-point and thermal terms of a rigid rotor and harmonic oscillator, with Grimme's free-rotor entropy for soft modes, at 1 mol/L. Each state is the lowest arrangement that was found for it, with no symmetry number or entropy of conformers, so values are for one bond. Changes of conformer and of hydrogen bonds, the moves of protons away from an intermediate's centre or within the reactants' and products' complexes, and a metal's uptake of water are all taken to be fast.", "barriers_and_rates": "The barrier is the largest rise in free energy along the path, from the separate reactants, their complex, or any intermediate that is reached before that rise's top. B3LYP-D4, with estimated thermal terms, judges which minima off the path are so reached. But where such a minimum seemed deep enough to raise the barrier, and its way in lay within about 30 kJ/mol of that top, ωB97M-V at 25 °C settles it for all methods. Every method's barrier is along the path that is lowest by ωB97M-V, which needn't be its own lowest. Rates are Eyring's, with no tunnelling or recrossing. The continuum is that of pure water at 25 °C at every temperature, which is a rough stand-in for a hot or concentrated bath, and its own entropy is counted in the energy. Bringing molecules together costs a gas's entropy here, so a barrier from the separate reactants probably grows too fast with temperature, by roughly 15 kJ/mol in 100 K, and these rates give no reliable activation energy."}, "known_errors": "These calculations missed their check against measurements, in every method. On 31 measured rates of molecules in water, ωB97M-V's barriers are 13 kJ/mol (17%) off on average, which is over a hundredfold in rate. It orders 49 of 53 clearly different pairs of molecules' rates rightly, but its differences are about as far off as the measured ones are large. Against 19 etch rates of Si, Ge and their compounds, each taken as one site's barrier, it's 27 kJ/mol (30%) off, and orders only 16 of 21 clear pairs rightly, so it doesn't predict selectivities. Its 22 activation energies are 30 kJ/mol (51%) too low on average. No molecule tested an oxidation, fluoride's attack on Si, or any bond of Si or Ge but Si–O, and nothing tested HfO₂, ZrO₂, a low-k film or any III–V compound but AlN. For Si–N bonds, ωB97M-V's barriers are 38 kJ/mol (40%) too low on average against six etch rates of silicon nitride, and they wrongly make it faster than silica in dilute HF. Water's own path also runs in such a bath, so a barrier above water's doesn't mean that this etchant slows the step. In our own tests, three new searches in place of the one, with an earlier and less thorough way of following them up, moved 102 barriers by 4 kJ/mol (6%) on average, 13 of them by over 10, and by at most 26. Converging and vibrating the structures again in a triple-zeta basis on every atom moved 21 smaller cases' barriers by 1.2 kJ/mol (1.4%) on average, and by at most 4. The forces leave out the grid's response. Adding it, on a finer grid, moved 34 structures' free energies by 0.3 kJ/mol on average (0.4% of a typical barrier), and by at most 3.", "separate_reactants": {"about": "The zero of every level is the cluster alone at 1 mol/L, and the etchant together with its waters at 1 mol/L, each in the continuum.", "cluster": {"centre": "Si2", "centre's_charge": 1.74, "centre's_neighbours": [{"atoms": "Si2–N5", "group": "NH(Si), which leaves", "length_ang": 1.733, "bond_order": 0.74, "charge": -1.2, "hydrogen_bonds_accepted": 0}, {"atoms": "Si2–N1", "group": "NH₂", "length_ang": 1.723, "bond_order": 0.79, "charge": -1.05, "hydrogen_bonds_accepted": 0, "angle_from_the_leaving_atom": 103}, {"atoms": "Si2–N3", "group": "NH₂", "length_ang": 1.719, "bond_order": 0.81, "charge": -1.06, "hydrogen_bonds_accepted": 0, "angle_from_the_leaving_atom": 121}, {"atoms": "Si2–N4", "group": "NH₂", "length_ang": 1.72, "bond_order": 0.81, "charge": -1.05, "hydrogen_bonds_accepted": 0, "angle_from_the_leaving_atom": 104}], "highest_filled_eV": -9.282, "lowest_empty_eV": 0.824}, "etchant_with_its_waters": {"molecules": "H₃O⁺ + 3 H₂O", "highest_filled_eV": -12.24, "imaginary_modes_counted_as_real_per_cm": ["30i"]}}, "mechanism": "associative: the centre takes a new group, and the bond breaks afterwards", "lowest_path_found": [{"point": "the reactants' complex", "molecules": "Si₂H₁₁N₄⁺ + 4 H₂O", "free_energy_at_25_C_kJ_per_mol": {"ωB97M-V": -23.3, "PBE0-D3(BJ)": -31.7, "r²SCAN-D4": -26.7, "LC-ωPBE-D3(BJ)": -26.4, "CCSD(T)": -23.0, "ωB97M-V in C-PCM": -28.1}, "energy_without_thermal_terms_by_ωB97M-V_kJ_per_mol": -88.4, "centre": "Si2", "centre's_charge": 1.79, "centre's_neighbours": [{"atoms": "Si2–N5", "group": "NH(Si), which leaves", "length_ang": 1.698, "bond_order": 0.83, "charge": -1.19, "hydrogen_bonds_accepted": 0}, {"atoms": "Si2–N1", "group": "NH₃", "length_ang": 1.833, "bond_order": 0.56, "charge": -0.81, "hydrogen_bonds_accepted": 0, "angle_from_the_leaving_atom": 106}, {"atoms": "Si2–N3", "group": "NH₂", "length_ang": 1.718, "bond_order": 0.81, "charge": -1.01, "hydrogen_bonds_accepted": 1, "angle_from_the_leaving_atom": 114}, {"atoms": "Si2–N4", "group": "NH₂", "length_ang": 1.689, "bond_order": 0.87, "charge": -1.04, "hydrogen_bonds_accepted": 0, "angle_from_the_leaving_atom": 109}]}, {"point": "saddle 1", "what": "Between the two ends of its descents, Si2–O8 forms.", "unstable_mode_per_cm": "105i", "that_mode_mostly_changes": ["Si2–O8"], "free_energy_at_25_C_kJ_per_mol": {"ωB97M-V": -4.3, "PBE0-D3(BJ)": -4.2, "r²SCAN-D4": -4.4, "LC-ωPBE-D3(BJ)": -4.1, "CCSD(T)": -0.6, "ωB97M-V in C-PCM": -9.9}, "energy_without_thermal_terms_by_ωB97M-V_kJ_per_mol": -77.2, "centre": "Si2", "centre's_charge": 1.74, "centre's_neighbours": [{"atoms": "Si2–N5", "group": "NH(Si), which leaves", "length_ang": 1.703, "bond_order": 0.79, "charge": -1.19, "hydrogen_bonds_accepted": 0}, {"atoms": "Si2–N1", "group": "NH₃", "length_ang": 1.901, "bond_order": 0.5, "charge": -0.77, "hydrogen_bonds_accepted": 0, "angle_from_the_leaving_atom": 102}, {"atoms": "Si2–N3", "group": "NH₂", "length_ang": 1.697, "bond_order": 0.87, "charge": -1.03, "hydrogen_bonds_accepted": 0, "angle_from_the_leaving_atom": 114}, {"atoms": "Si2–N4", "group": "NH₂", "length_ang": 1.727, "bond_order": 0.8, "charge": -1.0, "hydrogen_bonds_accepted": 1, "angle_from_the_leaving_atom": 113}, {"atoms": "Si2–O8", "group": "OH₂", "length_ang": 2.444, "bond_order": 0.16, "charge": -0.76, "hydrogen_bonds_accepted": 0, "angle_from_the_leaving_atom": 84}]}, {"point": "intermediate 1", "what": "an adduct", "molecules": "Si₂H₁₃N₄O⁺ + 3 H₂O", "free_energy_at_25_C_kJ_per_mol": {"ωB97M-V": -20.8, "PBE0-D3(BJ)": -22.8, "r²SCAN-D4": -25.6, "LC-ωPBE-D3(BJ)": -24.5, "CCSD(T)": -18.8, "ωB97M-V in C-PCM": -22.5}, "energy_without_thermal_terms_by_ωB97M-V_kJ_per_mol": -99.2, "centre": "Si2", "centre's_charge": 1.72, "centre's_neighbours": [{"atoms": "Si2–N5", "group": "NH(Si), which leaves", "length_ang": 1.738, "bond_order": 0.74, "charge": -1.19, "hydrogen_bonds_accepted": 0}, {"atoms": "Si2–N1", "group": "NH₃", "length_ang": 1.982, "bond_order": 0.44, "charge": -0.76, "hydrogen_bonds_accepted": 0, "angle_from_the_leaving_atom": 92}, {"atoms": "Si2–N3", "group": "NH₂", "length_ang": 1.716, "bond_order": 0.83, "charge": -1.04, "hydrogen_bonds_accepted": 0, "angle_from_the_leaving_atom": 122}, {"atoms": "Si2–N4", "group": "NH₂", "length_ang": 1.753, "bond_order": 0.73, "charge": -1.01, "hydrogen_bonds_accepted": 1, "angle_from_the_leaving_atom": 118}, {"atoms": "Si2–O8", "group": "OH₂", "length_ang": 1.899, "bond_order": 0.41, "charge": -0.71, "hydrogen_bonds_accepted": 0, "angle_from_the_leaving_atom": 90}]}, {"point": "saddle 2", "what": "Between the two ends of its descents, H22 moves from O7 to N3, H24 moves from O8 to O9 and H26 moves from O9 to O7.", "unstable_mode_per_cm": "192i", "that_mode_mostly_changes": ["O8–H24", "O9–H24", "O7–H26"], "free_energy_at_25_C_kJ_per_mol": {"ωB97M-V": 1.2, "PBE0-D3(BJ)": -10.8, "r²SCAN-D4": -16.6, "LC-ωPBE-D3(BJ)": -5.2, "CCSD(T)": 5.3, "ωB97M-V in C-PCM": 1.7}, "energy_without_thermal_terms_by_ωB97M-V_kJ_per_mol": -84.3, "centre": "Si2", "centre's_charge": 1.72, "centre's_neighbours": [{"atoms": "Si2–N5", "group": "NH(Si), which leaves", "length_ang": 1.739, "bond_order": 0.76, "charge": -1.18, "hydrogen_bonds_accepted": 0}, {"atoms": "Si2–N1", "group": "NH₃", "length_ang": 2.025, "bond_order": 0.41, "charge": -0.77, "hydrogen_bonds_accepted": 0, "angle_from_the_leaving_atom": 90}, {"atoms": "Si2–N3", "group": "NH₂", "length_ang": 1.757, "bond_order": 0.74, "charge": -1.0, "hydrogen_bonds_accepted": 1, "angle_from_the_leaving_atom": 120}, {"atoms": "Si2–N4", "group": "NH₂", "length_ang": 1.756, "bond_order": 0.75, "charge": -1.0, "hydrogen_bonds_accepted": 1, "angle_from_the_leaving_atom": 121}, {"atoms": "Si2–O8", "group": "OH", "length_ang": 1.816, "bond_order": 0.49, "charge": -0.81, "hydrogen_bonds_accepted": 1, "angle_from_the_leaving_atom": 93}], "other_changing_bonds": [{"atoms": "O7–H26", "length_ang": 1.482, "bond_order": 0.23}, {"atoms": "O8–H24", "length_ang": 1.329, "bond_order": 0.32}, {"atoms": "O9–H24", "length_ang": 1.119, "bond_order": 0.52}, {"atoms": "O9–H26", "length_ang": 1.051, "bond_order": 0.61}]}, {"point": "intermediate 2", "what": "an adduct", "molecules": "Si₂H₁₃N₄O⁺ + 3 H₂O", "free_energy_at_25_C_kJ_per_mol": {"ωB97M-V": -74.0, "PBE0-D3(BJ)": -77.3, "r²SCAN-D4": -80.4, "LC-ωPBE-D3(BJ)": -77.4, "CCSD(T)": -76.1, "ωB97M-V in C-PCM": -76.1}, "energy_without_thermal_terms_by_ωB97M-V_kJ_per_mol": -162.8, "centre": "Si2", "centre's_charge": 1.74, "centre's_neighbours": [{"atoms": "Si2–N5", "group": "NH(Si), which leaves", "length_ang": 1.735, "bond_order": 0.77, "charge": -1.19, "hydrogen_bonds_accepted": 0}, {"atoms": "Si2–N1", "group": "NH₂", "length_ang": 1.748, "bond_order": 0.75, "charge": -1.01, "hydrogen_bonds_accepted": 1, "angle_from_the_leaving_atom": 123}, {"atoms": "Si2–N3", "group": "NH₃", "length_ang": 1.979, "bond_order": 0.44, "charge": -0.76, "hydrogen_bonds_accepted": 0, "angle_from_the_leaving_atom": 91}, {"atoms": "Si2–N4", "group": "NH₃", "length_ang": 1.982, "bond_order": 0.45, "charge": -0.77, "hydrogen_bonds_accepted": 0, "angle_from_the_leaving_atom": 93}, {"atoms": "Si2–O8", "group": "OH", "length_ang": 1.658, "bond_order": 0.74, "charge": -0.94, "hydrogen_bonds_accepted": 0, "angle_from_the_leaving_atom": 119}]}, {"point": "saddle 3", "what": "Between the two ends of its descents, Si2–O7 forms.", "unstable_mode_per_cm": "58i", "that_mode_mostly_changes": ["Si2–O7"], "free_energy_at_25_C_kJ_per_mol": {"ωB97M-V": -21.1, "PBE0-D3(BJ)": -19.9, "r²SCAN-D4": -25.7, "LC-ωPBE-D3(BJ)": -22.8, "CCSD(T)": -17.9, "ωB97M-V in C-PCM": -21.5}, "energy_without_thermal_terms_by_ωB97M-V_kJ_per_mol": -108.7, "centre": "Si2", "centre's_charge": 1.74, "centre's_neighbours": [{"atoms": "Si2–N5", "group": "NH(Si), which leaves", "length_ang": 1.736, "bond_order": 0.73, "charge": -1.2, "hydrogen_bonds_accepted": 0}, {"atoms": "Si2–N1", "group": "NH₃", "length_ang": 1.953, "bond_order": 0.45, "charge": -0.74, "hydrogen_bonds_accepted": 0, "angle_from_the_leaving_atom": 98}, {"atoms": "Si2–N3", "group": "NH₂", "length_ang": 1.788, "bond_order": 0.71, "charge": -0.98, "hydrogen_bonds_accepted": 1, "angle_from_the_leaving_atom": 103}, {"atoms": "Si2–N4", "group": "NH₃", "length_ang": 1.994, "bond_order": 0.43, "charge": -0.76, "hydrogen_bonds_accepted": 0, "angle_from_the_leaving_atom": 98}, {"atoms": "Si2–O7", "group": "OH₂", "length_ang": 2.577, "bond_order": 0.12, "charge": -0.78, "hydrogen_bonds_accepted": 0, "angle_from_the_leaving_atom": 178}, {"atoms": "Si2–O8", "group": "OH", "length_ang": 1.695, "bond_order": 0.69, "charge": -0.9, "hydrogen_bonds_accepted": 0, "angle_from_the_leaving_atom": 103}]}, {"point": "intermediate 3", "what": "an adduct", "molecules": "Si₂H₁₅N₄O₂⁺ + 2 H₂O", "free_energy_at_25_C_kJ_per_mol": {"ωB97M-V": -24.5, "PBE0-D3(BJ)": -24.2, "r²SCAN-D4": -30.9, "LC-ωPBE-D3(BJ)": -27.9, "CCSD(T)": -20.8, "ωB97M-V in C-PCM": -25.3}, "energy_without_thermal_terms_by_ωB97M-V_kJ_per_mol": -116.6, "centre": "Si2", "centre's_charge": 1.72, "centre's_neighbours": [{"atoms": "Si2–N5", "group": "NH(Si), which leaves", "length_ang": 1.768, "bond_order": 0.68, "charge": -1.19, "hydrogen_bonds_accepted": 0}, {"atoms": "Si2–N1", "group": "NH₂", "length_ang": 1.809, "bond_order": 0.67, "charge": -0.98, "hydrogen_bonds_accepted": 1, "angle_from_the_leaving_atom": 98}, {"atoms": "Si2–N3", "group": "NH₃", "length_ang": 1.984, "bond_order": 0.44, "charge": -0.74, "hydrogen_bonds_accepted": 0, "angle_from_the_leaving_atom": 94}, {"atoms": "Si2–N4", "group": "NH₃", "length_ang": 1.969, "bond_order": 0.44, "charge": -0.75, "hydrogen_bonds_accepted": 0, "angle_from_the_leaving_atom": 95}, {"atoms": "Si2–O7", "group": "OH₂", "length_ang": 2.061, "bond_order": 0.32, "charge": -0.71, "hydrogen_bonds_accepted": 0, "angle_from_the_leaving_atom": 180}, {"atoms": "Si2–O8", "group": "OH", "length_ang": 1.73, "bond_order": 0.62, "charge": -0.92, "hydrogen_bonds_accepted": 0, "angle_from_the_leaving_atom": 96}]}, {"point": "saddle 4", "what": "Between the two ends of its descents, H21 moves from O9 to O10, H23 moves from O7 to O9 and H28 moves from O10 to N3.", "unstable_mode_per_cm": "980i", "that_mode_mostly_changes": ["O10–H28", "N3–H28"], "free_energy_at_25_C_kJ_per_mol": {"ωB97M-V": -11.3, "PBE0-D3(BJ)": -19.2, "r²SCAN-D4": -29.0, "LC-ωPBE-D3(BJ)": -20.8, "CCSD(T)": -5.0, "ωB97M-V in C-PCM": -13.6}, "energy_without_thermal_terms_by_ωB97M-V_kJ_per_mol": -97.8, "centre": "Si2", "centre's_charge": 1.72, "centre's_neighbours": [{"atoms": "Si2–N5", "group": "NH(Si), which leaves", "length_ang": 1.769, "bond_order": 0.69, "charge": -1.19, "hydrogen_bonds_accepted": 0}, {"atoms": "Si2–N1", "group": "NH₃", "length_ang": 1.968, "bond_order": 0.46, "charge": -0.76, "hydrogen_bonds_accepted": 0, "angle_from_the_leaving_atom": 95}, {"atoms": "Si2–N3", "group": "NH₃", "length_ang": 1.865, "bond_order": 0.59, "charge": -0.86, "hydrogen_bonds_accepted": 0, "angle_from_the_leaving_atom": 95}, {"atoms": "Si2–N4", "group": "NH₃", "length_ang": 1.956, "bond_order": 0.45, "charge": -0.75, "hydrogen_bonds_accepted": 0, "angle_from_the_leaving_atom": 95}, {"atoms": "Si2–O7", "group": "OH₂", "length_ang": 1.997, "bond_order": 0.35, "charge": -0.71, "hydrogen_bonds_accepted": 0, "angle_from_the_leaving_atom": 178}, {"atoms": "Si2–O8", "group": "OH", "length_ang": 1.722, "bond_order": 0.62, "charge": -0.92, "hydrogen_bonds_accepted": 0, "angle_from_the_leaving_atom": 96}], "other_changing_bonds": [{"atoms": "N3–H28", "length_ang": 1.262, "bond_order": 0.47}, {"atoms": "O7–H23", "length_ang": 1.024, "bond_order": 0.66}, {"atoms": "O9–H23", "length_ang": 1.561, "bond_order": 0.18}, {"atoms": "O10–H28", "length_ang": 1.252, "bond_order": 0.4}]}, {"point": "intermediate 4", "what": "an adduct", "molecules": "Si₂H₁₅N₄O₂⁺ + 2 H₂O", "free_energy_at_25_C_kJ_per_mol": {"ωB97M-V": -95.8, "PBE0-D3(BJ)": -93.6, "r²SCAN-D4": -99.9, "LC-ωPBE-D3(BJ)": -100.4, "CCSD(T)": -95.8, "ωB97M-V in C-PCM": -100.2}, "energy_without_thermal_terms_by_ωB97M-V_kJ_per_mol": -188.3, "centre": "Si2", "centre's_charge": 1.74, "centre's_neighbours": [{"atoms": "Si2–N5", "group": "NH(Si), which leaves", "length_ang": 1.784, "bond_order": 0.67, "charge": -1.19, "hydrogen_bonds_accepted": 0}, {"atoms": "Si2–N1", "group": "NH₃", "length_ang": 1.964, "bond_order": 0.44, "charge": -0.75, "hydrogen_bonds_accepted": 0, "angle_from_the_leaving_atom": 93}, {"atoms": "Si2–N3", "group": "NH₃", "length_ang": 1.996, "bond_order": 0.44, "charge": -0.75, "hydrogen_bonds_accepted": 0, "angle_from_the_leaving_atom": 177}, {"atoms": "Si2–N4", "group": "NH₃", "length_ang": 1.995, "bond_order": 0.43, "charge": -0.75, "hydrogen_bonds_accepted": 0, "angle_from_the_leaving_atom": 92}, {"atoms": "Si2–O7", "group": "OH", "length_ang": 1.752, "bond_order": 0.58, "charge": -0.89, "hydrogen_bonds_accepted": 1, "angle_from_the_leaving_atom": 95}, {"atoms": "Si2–O8", "group": "OH", "length_ang": 1.737, "bond_order": 0.6, "charge": -0.93, "hydrogen_bonds_accepted": 0, "angle_from_the_leaving_atom": 93}]}, {"point": "saddle 5", "what": "Between the two ends of its descents, H17 moves from O9 to N5.", "unstable_mode_per_cm": "606i", "that_mode_mostly_changes": ["O9–H17", "N5–H17"], "free_energy_at_25_C_kJ_per_mol": {"ωB97M-V": -54.2, "PBE0-D3(BJ)": -61.7, "r²SCAN-D4": -71.5, "LC-ωPBE-D3(BJ)": -65.8, "CCSD(T)": -50.2, "ωB97M-V in C-PCM": -54.6}, "energy_without_thermal_terms_by_ωB97M-V_kJ_per_mol": -145.8, "note": "By ωB97M-V, with the thermal terms, it lies under a neighbouring minimum, and so is no barrier from that side.", "centre": "Si2", "centre's_charge": 1.74, "centre's_neighbours": [{"atoms": "Si2–N5", "group": "NH₂(Si), which leaves", "length_ang": 1.9, "bond_order": 0.53, "charge": -1.01, "hydrogen_bonds_accepted": 0}, {"atoms": "Si2–N1", "group": "NH₃", "length_ang": 1.956, "bond_order": 0.47, "charge": -0.77, "hydrogen_bonds_accepted": 0, "angle_from_the_leaving_atom": 92}, {"atoms": "Si2–N3", "group": "NH₃", "length_ang": 1.963, "bond_order": 0.45, "charge": -0.75, "hydrogen_bonds_accepted": 0, "angle_from_the_leaving_atom": 91}, {"atoms": "Si2–N4", "group": "NH₃", "length_ang": 1.98, "bond_order": 0.45, "charge": -0.75, "hydrogen_bonds_accepted": 0, "angle_from_the_leaving_atom": 178}, {"atoms": "Si2–O7", "group": "OH", "length_ang": 1.731, "bond_order": 0.6, "charge": -0.92, "hydrogen_bonds_accepted": 0, "angle_from_the_leaving_atom": 90}, {"atoms": "Si2–O8", "group": "OH", "length_ang": 1.708, "bond_order": 0.65, "charge": -0.97, "hydrogen_bonds_accepted": 0, "angle_from_the_leaving_atom": 94}], "other_changing_bonds": [{"atoms": "N5–H17", "length_ang": 1.194, "bond_order": 0.53}, {"atoms": "O9–H17", "length_ang": 1.346, "bond_order": 0.32}]}, {"point": "intermediate 5", "what": "an adduct", "molecules": "Si₂H₁₆N₄O₂²⁺ + OH⁻ + H₂O", "free_energy_at_25_C_kJ_per_mol": {"ωB97M-V": -48.9, "PBE0-D3(BJ)": -54.8, "r²SCAN-D4": -63.3, "LC-ωPBE-D3(BJ)": -60.0, "CCSD(T)": -44.7, "ωB97M-V in C-PCM": -48.1}, "energy_without_thermal_terms_by_ωB97M-V_kJ_per_mol": -146.9, "centre": "Si2", "centre's_charge": 1.74, "centre's_neighbours": [{"atoms": "Si2–N5", "group": "NH₂(Si), which leaves", "length_ang": 1.936, "bond_order": 0.49, "charge": -0.96, "hydrogen_bonds_accepted": 0}, {"atoms": "Si2–N1", "group": "NH₃", "length_ang": 1.942, "bond_order": 0.49, "charge": -0.78, "hydrogen_bonds_accepted": 0, "angle_from_the_leaving_atom": 91}, {"atoms": "Si2–N3", "group": "NH₃", "length_ang": 1.959, "bond_order": 0.46, "charge": -0.75, "hydrogen_bonds_accepted": 0, "angle_from_the_leaving_atom": 90}, {"atoms": "Si2–N4", "group": "NH₃", "length_ang": 1.968, "bond_order": 0.46, "charge": -0.75, "hydrogen_bonds_accepted": 0, "angle_from_the_leaving_atom": 178}, {"atoms": "Si2–O7", "group": "OH", "length_ang": 1.729, "bond_order": 0.6, "charge": -0.92, "hydrogen_bonds_accepted": 0, "angle_from_the_leaving_atom": 89}, {"atoms": "Si2–O8", "group": "OH", "length_ang": 1.703, "bond_order": 0.65, "charge": -0.97, "hydrogen_bonds_accepted": 0, "angle_from_the_leaving_atom": 93}]}, {"point": "saddle 6", "what": "Between the two ends of its descents, H14 moves from N3 to O9.", "unstable_mode_per_cm": "962i", "that_mode_mostly_changes": ["O9–H14", "N3–H14"], "free_energy_at_25_C_kJ_per_mol": {"ωB97M-V": -46.6, "PBE0-D3(BJ)": -53.6, "r²SCAN-D4": -62.1, "LC-ωPBE-D3(BJ)": -57.6, "CCSD(T)": -42.2, "ωB97M-V in C-PCM": -45.8}, "energy_without_thermal_terms_by_ωB97M-V_kJ_per_mol": -138.3, "centre": "Si2", "centre's_charge": 1.74, "centre's_neighbours": [{"atoms": "Si2–N5", "group": "NH₂(Si), which leaves", "length_ang": 2.014, "bond_order": 0.42, "charge": -0.92, "hydrogen_bonds_accepted": 0}, {"atoms": "Si2–N1", "group": "NH₃", "length_ang": 1.958, "bond_order": 0.47, "charge": -0.77, "hydrogen_bonds_accepted": 0, "angle_from_the_leaving_atom": 89}, {"atoms": "Si2–N3", "group": "NH₃", "length_ang": 1.868, "bond_order": 0.57, "charge": -0.87, "hydrogen_bonds_accepted": 0, "angle_from_the_leaving_atom": 89}, {"atoms": "Si2–N4", "group": "NH₃", "length_ang": 1.959, "bond_order": 0.46, "charge": -0.76, "hydrogen_bonds_accepted": 0, "angle_from_the_leaving_atom": 176}, {"atoms": "Si2–O7", "group": "OH", "length_ang": 1.723, "bond_order": 0.62, "charge": -0.92, "hydrogen_bonds_accepted": 0, "angle_from_the_leaving_atom": 92}, {"atoms": "Si2–O8", "group": "OH", "length_ang": 1.729, "bond_order": 0.62, "charge": -0.94, "hydrogen_bonds_accepted": 0, "angle_from_the_leaving_atom": 89}], "other_changing_bonds": [{"atoms": "N3–H14", "length_ang": 1.259, "bond_order": 0.47}, {"atoms": "O9–H14", "length_ang": 1.255, "bond_order": 0.4}]}, {"point": "intermediate 6", "what": "an adduct", "molecules": "Si₂H₁₅N₄O₂⁺ + 2 H₂O", "free_energy_at_25_C_kJ_per_mol": {"ωB97M-V": -63.9, "PBE0-D3(BJ)": -63.4, "r²SCAN-D4": -69.0, "LC-ωPBE-D3(BJ)": -69.2, "CCSD(T)": -62.0, "ωB97M-V in C-PCM": -62.7}, "energy_without_thermal_terms_by_ωB97M-V_kJ_per_mol": -157.0, "centre": "Si2", "centre's_charge": 1.73, "centre's_neighbours": [{"atoms": "Si2–N5", "group": "NH₂(Si), which leaves", "length_ang": 2.031, "bond_order": 0.4, "charge": -0.92, "hydrogen_bonds_accepted": 0}, {"atoms": "Si2–N1", "group": "NH₃", "length_ang": 1.972, "bond_order": 0.46, "charge": -0.76, "hydrogen_bonds_accepted": 0, "angle_from_the_leaving_atom": 87}, {"atoms": "Si2–N3", "group": "NH₂", "length_ang": 1.813, "bond_order": 0.65, "charge": -0.99, "hydrogen_bonds_accepted": 1, "angle_from_the_leaving_atom": 92}, {"atoms": "Si2–N4", "group": "NH₃", "length_ang": 1.974, "bond_order": 0.44, "charge": -0.75, "hydrogen_bonds_accepted": 0, "angle_from_the_leaving_atom": 176}, {"atoms": "Si2–O7", "group": "OH", "length_ang": 1.73, "bond_order": 0.61, "charge": -0.92, "hydrogen_bonds_accepted": 0, "angle_from_the_leaving_atom": 92}, {"atoms": "Si2–O8", "group": "OH", "length_ang": 1.743, "bond_order": 0.61, "charge": -0.95, "hydrogen_bonds_accepted": 0, "angle_from_the_leaving_atom": 88}], "imaginary_modes_counted_as_real_per_cm": ["66i"]}, {"point": "saddle 7", "what": "Between the two ends of its descents, Si2–N5 breaks.", "unstable_mode_per_cm": "124i", "that_mode_mostly_changes": ["Si2–N5"], "free_energy_at_25_C_kJ_per_mol": {"ωB97M-V": -52.8, "PBE0-D3(BJ)": -49.5, "r²SCAN-D4": -58.0, "LC-ωPBE-D3(BJ)": -53.6, "CCSD(T)": -48.4, "ωB97M-V in C-PCM": -51.9}, "energy_without_thermal_terms_by_ωB97M-V_kJ_per_mol": -144.0, "centre": "Si2", "centre's_charge": 1.77, "centre's_neighbours": [{"atoms": "Si2–N5", "group": "NH₂(Si), which leaves", "length_ang": 2.498, "bond_order": 0.19, "charge": -0.98, "hydrogen_bonds_accepted": 0}, {"atoms": "Si2–N1", "group": "NH₃", "length_ang": 1.952, "bond_order": 0.46, "charge": -0.74, "hydrogen_bonds_accepted": 0, "angle_from_the_leaving_atom": 84}, {"atoms": "Si2–N3", "group": "NH₂", "length_ang": 1.774, "bond_order": 0.69, "charge": -1.01, "hydrogen_bonds_accepted": 1, "angle_from_the_leaving_atom": 178}, {"atoms": "Si2–N4", "group": "NH₃", "length_ang": 1.962, "bond_order": 0.46, "charge": -0.75, "hydrogen_bonds_accepted": 0, "angle_from_the_leaving_atom": 83}, {"atoms": "Si2–O7", "group": "OH", "length_ang": 1.692, "bond_order": 0.68, "charge": -0.95, "hydrogen_bonds_accepted": 0, "angle_from_the_leaving_atom": 79}, {"atoms": "Si2–O8", "group": "OH", "length_ang": 1.705, "bond_order": 0.66, "charge": -0.91, "hydrogen_bonds_accepted": 0, "angle_from_the_leaving_atom": 82}]}, {"point": "the products' complex", "molecules": "SiH₁₀N₃O₂⁺ + SiH₅N + 2 H₂O", "free_energy_at_25_C_kJ_per_mol": {"ωB97M-V": -111.2, "PBE0-D3(BJ)": -113.7, "r²SCAN-D4": -120.3, "LC-ωPBE-D3(BJ)": -113.3, "CCSD(T)": -111.9, "ωB97M-V in C-PCM": -115.4}, "energy_without_thermal_terms_by_ωB97M-V_kJ_per_mol": -198.4, "centre": "Si2", "centre's_charge": 1.8, "centre's_neighbours": [{"atoms": "Si2–N5", "group": "NH₂(Si), which leaves", "length_ang": 3.979, "bond_order": 0, "charge": -1.01, "hydrogen_bonds_accepted": 1}, {"atoms": "Si2–N1", "group": "NH₃", "length_ang": 1.969, "bond_order": 0.45, "charge": -0.77, "hydrogen_bonds_accepted": 0}, {"atoms": "Si2–N3", "group": "NH₃", "length_ang": 1.958, "bond_order": 0.44, "charge": -0.76, "hydrogen_bonds_accepted": 0}, {"atoms": "Si2–N4", "group": "NH₂", "length_ang": 1.738, "bond_order": 0.76, "charge": -1.02, "hydrogen_bonds_accepted": 1}, {"atoms": "Si2–O7", "group": "OH", "length_ang": 1.648, "bond_order": 0.75, "charge": -0.94, "hydrogen_bonds_accepted": 0}, {"atoms": "Si2–O8", "group": "OH", "length_ang": 1.67, "bond_order": 0.71, "charge": -0.92, "hydrogen_bonds_accepted": 0}]}], "another_path": {"mechanism": "associative: the centre takes a new group, and the bond breaks afterwards", "points": ["the reactants' complex", "saddle 1", "intermediate 1", "saddle 2", "intermediate 2", {"point": "saddle 8", "what": "Between the two ends of its descents, H21 moves from O10 to O9 and H25 moves from O9 to N5.", "unstable_mode_per_cm": "914i", "that_mode_mostly_changes": ["O10–H21", "O9–H21"], "free_energy_at_25_C_kJ_per_mol": {"ωB97M-V": -2.9, "PBE0-D3(BJ)": -19.3, "r²SCAN-D4": -27.0, "LC-ωPBE-D3(BJ)": -16.3, "CCSD(T)": 3.0, "ωB97M-V in C-PCM": -3.0}, "energy_without_thermal_terms_by_ωB97M-V_kJ_per_mol": -82.8, "note": "By ωB97M-V, with the thermal terms, it lies under a neighbouring minimum, and so is no barrier from that side.", "centre": "Si2", "centre's_charge": 1.75, "centre's_neighbours": [{"atoms": "Si2–N5", "group": "NH₂(Si), which leaves", "length_ang": 1.845, "bond_order": 0.56, "charge": -1.0, "hydrogen_bonds_accepted": 0}, {"atoms": "Si2–N1", "group": "NH₂", "length_ang": 1.702, "bond_order": 0.86, "charge": -1.03, "hydrogen_bonds_accepted": 0, "angle_from_the_leaving_atom": 115}, {"atoms": "Si2–N3", "group": "NH₃", "length_ang": 1.945, "bond_order": 0.48, "charge": -0.77, "hydrogen_bonds_accepted": 0, "angle_from_the_leaving_atom": 91}, {"atoms": "Si2–N4", "group": "NH₃", "length_ang": 1.972, "bond_order": 0.45, "charge": -0.76, "hydrogen_bonds_accepted": 0, "angle_from_the_leaving_atom": 90}, {"atoms": "Si2–O8", "group": "OH", "length_ang": 1.638, "bond_order": 0.79, "charge": -0.92, "hydrogen_bonds_accepted": 0, "angle_from_the_leaving_atom": 114}], "other_changing_bonds": [{"atoms": "N5–H25", "length_ang": 1.133, "bond_order": 0.61}, {"atoms": "O9–H21", "length_ang": 1.198, "bond_order": 0.45}, {"atoms": "O9–H25", "length_ang": 1.464, "bond_order": 0.24}, {"atoms": "O10–H21", "length_ang": 1.225, "bond_order": 0.42}]}, {"point": "intermediate 7", "what": "an adduct", "molecules": "Si₂H₁₄N₄O²⁺ + OH⁻ + 2 H₂O", "free_energy_at_25_C_kJ_per_mol": {"ωB97M-V": 1.7, "PBE0-D3(BJ)": -11.6, "r²SCAN-D4": -17.0, "LC-ωPBE-D3(BJ)": -9.6, "CCSD(T)": 6.0, "ωB97M-V in C-PCM": 2.0}, "energy_without_thermal_terms_by_ωB97M-V_kJ_per_mol": -89.6, "centre": "Si2", "centre's_charge": 1.75, "centre's_neighbours": [{"atoms": "Si2–N5", "group": "NH₂(Si), which leaves", "length_ang": 1.863, "bond_order": 0.53, "charge": -0.97, "hydrogen_bonds_accepted": 0}, {"atoms": "Si2–N1", "group": "NH₂", "length_ang": 1.701, "bond_order": 0.86, "charge": -1.03, "hydrogen_bonds_accepted": 0, "angle_from_the_leaving_atom": 114}, {"atoms": "Si2–N3", "group": "NH₃", "length_ang": 1.932, "bond_order": 0.5, "charge": -0.78, "hydrogen_bonds_accepted": 0, "angle_from_the_leaving_atom": 90}, {"atoms": "Si2–N4", "group": "NH₃", "length_ang": 1.974, "bond_order": 0.45, "charge": -0.76, "hydrogen_bonds_accepted": 0, "angle_from_the_leaving_atom": 89}, {"atoms": "Si2–O8", "group": "OH", "length_ang": 1.635, "bond_order": 0.8, "charge": -0.93, "hydrogen_bonds_accepted": 0, "angle_from_the_leaving_atom": 114}]}, {"point": "saddle 9", "what": "Between the two ends of its descents, H28 moves from N3 to O10.", "unstable_mode_per_cm": "1006i", "that_mode_mostly_changes": ["O10–H28", "N3–H28"], "free_energy_at_25_C_kJ_per_mol": {"ωB97M-V": 2.1, "PBE0-D3(BJ)": -12.0, "r²SCAN-D4": -17.6, "LC-ωPBE-D3(BJ)": -8.2, "CCSD(T)": 5.9, "ωB97M-V in C-PCM": -0.1}, "energy_without_thermal_terms_by_ωB97M-V_kJ_per_mol": -81.2, "centre": "Si2", "centre's_charge": 1.74, "centre's_neighbours": [{"atoms": "Si2–N5", "group": "NH₂(Si), which leaves", "length_ang": 1.879, "bond_order": 0.52, "charge": -0.96, "hydrogen_bonds_accepted": 0}, {"atoms": "Si2–N1", "group": "NH₂", "length_ang": 1.707, "bond_order": 0.85, "charge": -1.03, "hydrogen_bonds_accepted": 0, "angle_from_the_leaving_atom": 114}, {"atoms": "Si2–N3", "group": "NH₃", "length_ang": 1.861, "bond_order": 0.58, "charge": -0.88, "hydrogen_bonds_accepted": 0, "angle_from_the_leaving_atom": 91}, {"atoms": "Si2–N4", "group": "NH₃", "length_ang": 2.014, "bond_order": 0.42, "charge": -0.76, "hydrogen_bonds_accepted": 0, "angle_from_the_leaving_atom": 87}, {"atoms": "Si2–O8", "group": "OH", "length_ang": 1.648, "bond_order": 0.78, "charge": -0.92, "hydrogen_bonds_accepted": 0, "angle_from_the_leaving_atom": 114}], "other_changing_bonds": [{"atoms": "N3–H28", "length_ang": 1.28, "bond_order": 0.45}, {"atoms": "O10–H28", "length_ang": 1.237, "bond_order": 0.41}]}, {"point": "intermediate 8", "what": "an adduct", "molecules": "Si₂H₁₃N₄O⁺ + 3 H₂O", "free_energy_at_25_C_kJ_per_mol": {"ωB97M-V": -50.3, "PBE0-D3(BJ)": -50.9, "r²SCAN-D4": -54.4, "LC-ωPBE-D3(BJ)": -52.6, "CCSD(T)": -50.5, "ωB97M-V in C-PCM": -54.5}, "energy_without_thermal_terms_by_ωB97M-V_kJ_per_mol": -135.8, "centre": "Si2", "centre's_charge": 1.73, "centre's_neighbours": [{"atoms": "Si2–N5", "group": "NH₂(Si), which leaves", "length_ang": 1.982, "bond_order": 0.44, "charge": -0.94, "hydrogen_bonds_accepted": 0}, {"atoms": "Si2–N1", "group": "NH₃", "length_ang": 1.991, "bond_order": 0.43, "charge": -0.76, "hydrogen_bonds_accepted": 0, "angle_from_the_leaving_atom": 178}, {"atoms": "Si2–N3", "group": "NH₂", "length_ang": 1.753, "bond_order": 0.74, "charge": -1.0, "hydrogen_bonds_accepted": 1, "angle_from_the_leaving_atom": 91}, {"atoms": "Si2–N4", "group": "NH₂", "length_ang": 1.711, "bond_order": 0.84, "charge": -1.03, "hydrogen_bonds_accepted": 0, "angle_from_the_leaving_atom": 91}, {"atoms": "Si2–O9", "group": "OH", "length_ang": 1.665, "bond_order": 0.7, "charge": -0.93, "hydrogen_bonds_accepted": 0, "angle_from_the_leaving_atom": 87}]}, {"point": "saddle 10", "what": "Between the two ends of its descents, Si2–N5 breaks.", "unstable_mode_per_cm": "55i", "that_mode_mostly_changes": ["Si2–N5"], "free_energy_at_25_C_kJ_per_mol": {"ωB97M-V": -34.4, "PBE0-D3(BJ)": -35.9, "r²SCAN-D4": -39.5, "LC-ωPBE-D3(BJ)": -33.3, "CCSD(T)": -30.6, "ωB97M-V in C-PCM": -39.7}, "energy_without_thermal_terms_by_ωB97M-V_kJ_per_mol": -108.5, "centre": "Si2", "centre's_charge": 1.8, "centre's_neighbours": [{"atoms": "Si2–N5", "group": "NH₂(Si), which leaves", "length_ang": 2.885, "bond_order": 0.09, "charge": -1.01, "hydrogen_bonds_accepted": 0}, {"atoms": "Si2–N1", "group": "NH₃", "length_ang": 1.858, "bond_order": 0.55, "charge": -0.79, "hydrogen_bonds_accepted": 0, "angle_from_the_leaving_atom": 177}, {"atoms": "Si2–N3", "group": "NH₂", "length_ang": 1.729, "bond_order": 0.77, "charge": -1.01, "hydrogen_bonds_accepted": 1, "angle_from_the_leaving_atom": 79}, {"atoms": "Si2–N4", "group": "NH₂", "length_ang": 1.693, "bond_order": 0.87, "charge": -1.04, "hydrogen_bonds_accepted": 0, "angle_from_the_leaving_atom": 81}, {"atoms": "Si2–O8", "group": "OH", "length_ang": 1.621, "bond_order": 0.8, "charge": -0.92, "hydrogen_bonds_accepted": 0, "angle_from_the_leaving_atom": 80}]}, "the products' complex"]}, "a_third_path": {"mechanism": "associative: the centre takes a new group, and the bond breaks afterwards", "points": ["the reactants' complex", "saddle 1", "intermediate 1", {"point": "saddle 11", "what": "Between the two ends of its descents, H24 moves from O8 to O9.", "unstable_mode_per_cm": "564i", "that_mode_mostly_changes": ["O8–H24", "O9–H24"], "free_energy_at_25_C_kJ_per_mol": {"ωB97M-V": -13.4, "PBE0-D3(BJ)": -19.8, "r²SCAN-D4": -24.3, "LC-ωPBE-D3(BJ)": -19.4, "CCSD(T)": -8.9, "ωB97M-V in C-PCM": -13.5}, "energy_without_thermal_terms_by_ωB97M-V_kJ_per_mol": -83.4, "note": "By ωB97M-V, with the thermal terms, it lies under a neighbouring minimum, and so is no barrier from that side.", "centre": "Si2", "centre's_charge": 1.72, "centre's_neighbours": [{"atoms": "Si2–N5", "group": "NH(Si), which leaves", "length_ang": 1.742, "bond_order": 0.74, "charge": -1.19, "hydrogen_bonds_accepted": 0}, {"atoms": "Si2–N1", "group": "NH₃", "length_ang": 2.016, "bond_order": 0.41, "charge": -0.77, "hydrogen_bonds_accepted": 0, "angle_from_the_leaving_atom": 89}, {"atoms": "Si2–N3", "group": "NH₂", "length_ang": 1.723, "bond_order": 0.82, "charge": -1.04, "hydrogen_bonds_accepted": 0, "angle_from_the_leaving_atom": 122}, {"atoms": "Si2–N4", "group": "NH₂", "length_ang": 1.76, "bond_order": 0.72, "charge": -1.0, "hydrogen_bonds_accepted": 1, "angle_from_the_leaving_atom": 116}, {"atoms": "Si2–O8", "group": "OH", "length_ang": 1.836, "bond_order": 0.46, "charge": -0.77, "hydrogen_bonds_accepted": 1, "angle_from_the_leaving_atom": 92}], "other_changing_bonds": [{"atoms": "O8–H24", "length_ang": 1.208, "bond_order": 0.42}, {"atoms": "O9–H24", "length_ang": 1.207, "bond_order": 0.42}]}, {"point": "intermediate 9", "what": "an adduct", "molecules": "Si₂H₁₂N₄O + H₃O⁺ + 2 H₂O", "free_energy_at_25_C_kJ_per_mol": {"ωB97M-V": 10.5, "PBE0-D3(BJ)": -2.4, "r²SCAN-D4": -8.0, "LC-ωPBE-D3(BJ)": 6.2, "CCSD(T)": 14.0, "ωB97M-V in C-PCM": 10.6}, "energy_without_thermal_terms_by_ωB97M-V_kJ_per_mol": -79.3, "centre": "Si2", "centre's_charge": 1.73, "centre's_neighbours": [{"atoms": "Si2–N5", "group": "NH(Si), which leaves", "length_ang": 1.737, "bond_order": 0.77, "charge": -1.17, "hydrogen_bonds_accepted": 0}, {"atoms": "Si2–N1", "group": "NH₃", "length_ang": 2.122, "bond_order": 0.35, "charge": -0.77, "hydrogen_bonds_accepted": 0, "angle_from_the_leaving_atom": 86}, {"atoms": "Si2–N3", "group": "NH₂", "length_ang": 1.811, "bond_order": 0.64, "charge": -0.98, "hydrogen_bonds_accepted": 1, "angle_from_the_leaving_atom": 99}, {"atoms": "Si2–N4", "group": "NH₂", "length_ang": 1.758, "bond_order": 0.74, "charge": -0.99, "hydrogen_bonds_accepted": 1, "angle_from_the_leaving_atom": 124}, {"atoms": "Si2–O8", "group": "OH", "length_ang": 1.711, "bond_order": 0.64, "charge": -0.86, "hydrogen_bonds_accepted": 1, "angle_from_the_leaving_atom": 117}]}, {"point": "saddle 12", "what": "Between the two ends of its descents, H23 moves from O10 to N3 and H26 moves from O9 to O10.", "unstable_mode_per_cm": "539i", "that_mode_mostly_changes": ["O10–H26", "O9–H26"], "free_energy_at_25_C_kJ_per_mol": {"ωB97M-V": 4.3, "PBE0-D3(BJ)": -11.2, "r²SCAN-D4": -18.7, "LC-ωPBE-D3(BJ)": -2.4, "CCSD(T)": 9.0, "ωB97M-V in C-PCM": 3.6}, "energy_without_thermal_terms_by_ωB97M-V_kJ_per_mol": -77.2, "note": "By ωB97M-V, with the thermal terms, it lies under a neighbouring minimum, and so is no barrier from that side.", "centre": "Si2", "centre's_charge": 1.73, "centre's_neighbours": [{"atoms": "Si2–N5", "group": "NH(Si), which leaves", "length_ang": 1.738, "bond_order": 0.77, "charge": -1.18, "hydrogen_bonds_accepted": 0}, {"atoms": "Si2–N1", "group": "NH₃", "length_ang": 2.101, "bond_order": 0.37, "charge": -0.77, "hydrogen_bonds_accepted": 0, "angle_from_the_leaving_atom": 87}, {"atoms": "Si2–N3", "group": "NH₂", "length_ang": 1.828, "bond_order": 0.62, "charge": -0.95, "hydrogen_bonds_accepted": 1, "angle_from_the_leaving_atom": 98}, {"atoms": "Si2–N4", "group": "NH₂", "length_ang": 1.757, "bond_order": 0.74, "charge": -1.0, "hydrogen_bonds_accepted": 1, "angle_from_the_leaving_atom": 123}, {"atoms": "Si2–O8", "group": "OH", "length_ang": 1.705, "bond_order": 0.65, "charge": -0.87, "hydrogen_bonds_accepted": 1, "angle_from_the_leaving_atom": 118}], "other_changing_bonds": [{"atoms": "N3–H23", "length_ang": 1.528, "bond_order": 0.26}, {"atoms": "O9–H26", "length_ang": 1.147, "bond_order": 0.48}, {"atoms": "O10–H23", "length_ang": 1.075, "bond_order": 0.59}, {"atoms": "O10–H26", "length_ang": 1.285, "bond_order": 0.36}]}, "intermediate 2", "saddle 8", "intermediate 7", "saddle 9", "intermediate 8", "saddle 10", "the products' complex"]}, "net_reaction": {"about": "That bond's reaction with the neutral reagent, between separate molecules in the continuum with no explicit water, each at 1 mol/L but for water, which is pure. Against eight measured equilibria, ωB97M-V's net reactions are 28 kJ/mol (109%) too favourable for the four in which HF replaces a borate's OH, and 6 (47%) off on average for the rest.", "smiles": "N[Si](N)(N)N[SiH3] + O >> N[SiH3] + N[Si](N)(N)O", "free_energy_at_25_C_kJ_per_mol": {"ωB97M-V": -40.0, "PBE0-D3(BJ)": -36.6, "r²SCAN-D4": -42.0, "LC-ωPBE-D3(BJ)": -35.9, "CCSD(T)": -38.2, "ωB97M-V in C-PCM": -43.5}, "energy_without_thermal_terms_by_ωB97M-V_kJ_per_mol": -24.2}, "other_saddles_or_held_points": {"about": "These are the structures' own B3LYP-D4 energies, with no thermal terms, above the reactants' complex. None is on the paths above.", "list": [{"between": ["intermediate 4", "an adduct"], "is_a_saddle": true, "energy_kJ_per_mol": 8.0, "changing_bonds_ang": ["O–H 1.07", "O–H 1.08", "O–H 1.43", "O–H 1.41"]}, {"between": ["the products' complex", "an adduct"], "is_a_saddle": true, "energy_kJ_per_mol": 10.9, "changing_bonds_ang": ["Si–N 2.67"]}, {"between": ["intermediate 7", "an adduct"], "is_a_saddle": true, "energy_kJ_per_mol": 16.0, "changing_bonds_ang": ["O–H 1.49", "O–H 1.25", "O–H 1.04", "O–H 1.18"]}, {"between": ["intermediate 2", "an adduct"], "is_a_saddle": true, "energy_kJ_per_mol": 16.9, "changing_bonds_ang": ["N–H 1.09", "O–H 1.20", "O–H 1.61", "O–H 1.23"]}]}, "starts_in_the_search": 9976, "doubts": ["Some of these results are doubtful; see the notes after them."], "series": ["Si–NHSiH₃, with NH₂ or OH on the centre, in which what changes is the number of OH groups on the centre", "Si–NHSiH₃, with NH₂ or F on the centre, in which what changes is the number of F groups on the centre", "Si–NHSiH₃, with NH₂ or H on the centre, in which what changes is the number of H groups on the centre", "Si–NHSiH₃, with NH₂ or CH₃ on the centre, in which what changes is the number of CH₃ groups on the centre", "Si–NHSiH₃, with NH₂ or SiH₃ on the centre, in which what changes is the number of SiH₃ groups on the centre", "Si–NHSiH₃, with NH₂ or OSiH₃ on the centre, in which what changes is the number of OSiH₃ groups on the centre", "Si(NH₂)–NHSiH₃, with NH₂ or NHSiH₃ on the centre, in which what changes is the number of NHSiH₃ groups on the centre", "Si(NH₂)₃ bound to N, in which what changes is the group that leaves", "Si(NH₂)₃ bound to SiH₃ through a bridge, in which what changes is the bridge", "Si(NH₂)₃–NHSiH₃ with each etchant"], "structures_ang": {"the separate cluster": ["N -0.501 1.489 0.628", "Si 0.413 0.029 0.599", "N 2.025 0.571 0.354", "N 0.536 -1.035 1.945", "N -0.399 -0.903 -0.616", "Si -1.293 -0.331 -1.976", "H -0.137 2.301 1.121", "H -1.515 1.454 0.710", "H 2.795 -0.093 0.399", "H 2.219 1.297 -0.332", "H -0.263 -1.604 2.216", "H 1.068 -0.753 2.766", "H -0.229 -1.908 -0.598", "H -1.598 -1.494 -2.849", "H -0.539 0.672 -2.774", "H -2.581 0.309 -1.592"], "the reactants' complex": ["N 1.195 -0.586 -0.573", "Si 0.172 0.897 -0.909", "N -0.386 1.280 0.671", "N 1.081 2.118 -1.643", "N -1.047 0.390 -1.975", "Si -1.685 1.215 -3.369", "O -1.479 -0.994 1.923", "O -0.657 -2.695 -0.064", "O 2.578 -0.286 1.865", "O 0.733 -1.530 3.463", "H 0.601 -1.435 -0.416", "H 1.830 -0.804 -1.350", "H -1.102 2.007 0.725", "H 0.325 1.472 1.380", "H 1.553 2.832 -1.093", "H -2.382 -0.848 2.242", "H -1.508 -0.496 -1.756", "H -0.647 1.406 -4.413", "H -2.222 2.554 -3.018", "H -2.777 0.372 -3.911", "H 1.782 -0.471 0.291", "H -1.194 -0.147 1.482", "H -0.128 -1.345 3.015", "H -1.059 -2.209 0.695", "H -0.278 -3.500 0.321", "H 1.934 -0.690 2.500", "H 2.638 0.646 2.125", "H 1.493 2.020 -2.569", "H 0.636 -1.173 4.359"], "saddle 1": ["N -1.278 1.654 -1.720", "Si -0.974 0.777 -0.061", "N -1.736 1.955 0.894", "N -1.607 -0.743 -0.579", "N 0.727 0.808 0.034", "Si 1.708 1.990 0.828", "O 0.181 -2.226 -2.189", "O -0.835 -0.330 2.114", "O 1.256 -2.059 2.003", "O 2.291 -1.873 -0.520", "H -0.884 2.602 -1.722", "H -2.271 1.750 -1.969", "H -1.878 1.825 1.891", "H -2.370 2.645 0.499", "H -2.424 -0.704 -1.191", "H -0.457 -1.672 -1.663", "H 1.228 -0.028 -0.272", "H 1.538 2.002 2.306", "H 3.124 1.673 0.522", "H 1.394 3.357 0.338", "H -0.829 1.154 -2.496", "H 0.281 -1.762 -3.034", "H 3.051 -2.433 -0.738", "H -1.619 -0.811 2.419", "H -0.101 -0.997 2.095", "H 1.642 -2.052 1.091", "H 1.023 -2.984 2.175", "H -1.778 -1.440 0.145", "H 1.596 -2.078 -1.197"], "intermediate 1": ["N 0.559 2.440 1.077", "Si 0.074 0.653 0.372", "N 1.506 0.012 1.067", "N 0.110 1.277 -1.265", "N -1.442 0.662 1.221", "Si -2.952 -0.045 0.772", "O -0.495 -3.049 1.354", "O -0.359 -1.048 -0.352", "O 1.192 -1.921 -2.256", "O 2.448 0.478 -2.540", "H 1.453 2.777 0.703", "H -0.142 3.151 0.846", "H 2.121 0.527 1.688", "H 1.734 -0.977 1.040", "H -0.515 0.820 -1.929", "H -1.382 -3.097 1.745", "H -1.512 1.299 2.014", "H -3.241 0.133 -0.674", "H -4.015 0.632 1.559", "H -3.040 -1.503 1.056", "H 0.653 2.450 2.099", "H 0.101 -2.920 2.110", "H 1.669 0.858 -2.037", "H 0.210 -1.391 -1.120", "H -0.418 -1.800 0.313", "H 1.741 -1.119 -2.460", "H 0.730 -2.137 -3.080", "H 0.007 2.284 -1.386", "H 3.203 0.553 -1.937"], "saddle 2": ["N 0.272 2.125 1.160", "Si -0.435 0.403 0.364", "N 0.841 -0.450 1.220", "N -0.080 1.098 -1.209", "N -1.972 0.670 1.131", "Si -3.199 -0.489 1.495", "O 2.726 -1.379 -0.596", "O -0.960 -1.179 -0.357", "O 0.700 -2.627 -1.421", "O 2.545 0.848 -2.164", "H 1.248 2.297 0.896", "H -0.256 2.952 0.863", "H 0.590 -1.396 1.509", "H 1.275 0.014 2.016", "H -0.538 0.648 -2.001", "H 2.836 -0.614 -1.215", "H -2.136 1.583 1.553", "H -3.866 -1.029 0.280", "H -4.228 0.198 2.318", "H -2.689 -1.656 2.263", "H 0.243 2.120 2.185", "H 2.165 -0.984 0.137", "H 1.626 0.976 -1.790", "H -0.082 -1.977 -0.954", "H -1.714 -1.122 -0.965", "H 1.612 -2.171 -1.168", "H 0.602 -2.575 -2.387", "H -0.185 2.106 -1.316", "H 3.056 1.608 -1.848"], "intermediate 2": ["N -0.579 1.632 -0.352", "Si 0.024 0.083 -0.893", "N -1.176 0.189 -2.464", "N 1.126 -0.023 0.750", "N 1.410 -0.070 -1.925", "Si 3.114 -0.225 -1.660", "O -2.649 1.122 1.484", "O -0.828 -1.276 -0.473", "O -0.778 -0.100 3.028", "O -0.557 -2.583 1.928", "H -0.983 2.258 -1.047", "H -1.968 1.344 0.789", "H -0.972 0.965 -3.103", "H -2.153 0.296 -2.172", "H 0.529 0.041 1.594", "H 1.633 -0.910 0.847", "H -0.738 0.202 3.947", "H 3.774 -0.273 -2.986", "H 3.454 -1.457 -0.899", "H 3.664 0.916 -0.880", "H -0.706 -1.782 2.485", "H -1.530 0.386 2.601", "H -2.993 1.976 1.786", "H -1.333 -3.146 2.075", "H 1.199 -0.054 -2.923", "H 1.820 0.726 0.845", "H -0.676 -1.752 0.378", "H -1.141 -0.670 -3.022", "H 0.014 2.188 0.263"], "saddle 3": ["N 0.308 1.492 0.154", "Si 0.449 -0.445 -0.046", "N -1.151 -0.475 -0.843", "N 0.331 -2.413 0.255", "N 1.550 -0.476 -1.388", "Si 3.268 -0.395 -1.317", "O -1.228 -0.472 1.911", "O 1.484 -0.339 1.292", "O -2.964 1.629 1.599", "O -2.732 1.740 -1.128", "H 1.190 1.907 0.467", "H 0.061 1.935 -0.735", "H -1.866 -0.971 -0.310", "H -1.095 -0.951 -1.748", "H 1.232 -2.860 0.458", "H -0.298 -2.644 1.031", "H -2.636 2.446 2.006", "H 3.860 -1.504 -0.521", "H 3.768 0.872 -0.718", "H 3.788 -0.487 -2.706", "H -2.906 1.784 0.622", "H -1.871 0.280 1.870", "H -0.697 -0.306 2.704", "H -2.216 2.489 -1.465", "H 1.150 -0.530 -2.324", "H -0.042 -2.884 -0.574", "H 1.762 -1.154 1.729", "H -2.090 0.961 -1.106", "H -0.409 1.773 0.830"], "intermediate 3": ["N 0.098 1.522 0.080", "Si 0.491 -0.238 0.221", "N -0.957 -0.678 -1.062", "N 1.712 0.087 1.731", "N 1.759 -0.297 -1.010", "Si 2.654 -1.680 -1.483", "O -0.985 -0.172 1.659", "O 0.618 -1.902 0.674", "O -3.284 0.944 1.036", "O -2.245 2.268 -1.079", "H 0.847 2.046 -0.374", "H -1.331 2.031 -0.700", "H -1.903 -0.667 -0.671", "H -0.828 -1.595 -1.500", "H 2.325 0.885 1.544", "H 1.225 0.284 2.610", "H -3.940 0.292 0.744", "H 1.810 -2.796 -1.996", "H 3.499 -2.258 -0.399", "H 3.571 -1.276 -2.585", "H -3.043 1.463 0.224", "H -1.879 0.244 1.445", "H -1.163 -1.048 2.034", "H -2.308 3.233 -1.021", "H 1.987 0.562 -1.507", "H 2.317 -0.721 1.902", "H -0.037 -2.519 0.325", "H -0.951 0.005 -1.824", "H -0.058 1.980 0.980"], "saddle 4": ["N 0.394 1.576 0.342", "Si 0.353 -0.384 0.167", "N -1.080 -0.283 -1.022", "N 0.118 -2.323 0.277", "N 1.598 -0.443 -1.088", "Si 3.278 -0.691 -0.841", "O -1.109 -0.307 1.525", "O 1.427 -0.563 1.502", "O -2.956 1.474 1.237", "O -2.035 2.034 -1.132", "H 1.325 1.929 0.103", "H -0.276 2.044 -0.289", "H -1.867 -0.876 -0.743", "H -0.815 -0.604 -1.956", "H 0.951 -2.764 0.678", "H -0.676 -2.610 0.857", "H -3.849 1.098 1.204", "H 3.604 -1.999 -0.206", "H 3.920 0.357 0.002", "H 3.944 -0.662 -2.172", "H -2.742 1.769 0.291", "H -0.764 -0.264 2.431", "H -1.870 0.374 1.449", "H -2.585 2.169 -1.916", "H 1.321 -0.323 -2.060", "H -0.019 -2.743 -0.648", "H 1.812 0.237 1.880", "H -1.582 0.867 -1.156", "H 0.180 1.914 1.285"], "intermediate 4": ["N 0.543 1.553 -0.005", "Si 0.332 -0.400 0.025", "N -1.083 -0.242 -1.374", "N 0.031 -2.367 -0.111", "N 1.555 -0.608 1.307", "Si 3.240 -0.801 1.067", "O -1.030 -0.252 1.117", "O 1.519 -0.451 -1.242", "O -3.005 1.583 0.925", "O -1.946 2.656 -1.346", "H 1.481 1.802 -0.327", "H -0.122 2.076 -0.588", "H -1.935 -0.750 -1.119", "H -0.771 -0.607 -2.277", "H -0.496 -2.687 0.706", "H -0.477 -2.710 -0.933", "H -2.473 2.353 -0.565", "H 3.871 -0.966 2.408", "H 3.910 0.360 0.415", "H 3.607 -2.003 0.266", "H -3.845 1.108 0.839", "H -2.311 0.876 1.012", "H -0.802 -0.296 2.056", "H -2.589 2.824 -2.051", "H 1.258 -0.597 2.281", "H 0.924 -2.870 -0.093", "H 1.548 -1.241 -1.796", "H -1.382 0.731 -1.542", "H 0.448 1.924 0.944"], "saddle 5": ["N -0.005 1.227 1.386", "Si -0.066 0.643 -0.480", "N -0.151 0.161 -2.381", "N -0.557 2.489 -1.000", "N 0.450 -1.125 -0.014", "Si 2.142 -1.614 -0.266", "O 1.594 1.059 -0.739", "O -1.737 0.314 -0.354", "O -0.148 -1.348 2.439", "O -2.626 -1.476 1.619", "H -0.845 1.755 1.641", "H 0.798 1.811 1.640", "H 0.741 0.302 -2.865", "H -0.412 -0.820 -2.515", "H -0.118 2.782 -1.879", "H -1.569 2.598 -1.115", "H 0.216 -1.296 1.144", "H 3.014 -0.918 0.700", "H 2.585 -1.419 -1.662", "H 2.189 -3.071 0.029", "H -2.815 -2.356 1.262", "H 0.360 -2.030 2.900", "H 1.993 1.746 -0.189", "H -1.706 -1.546 2.025", "H -0.182 -1.806 -0.449", "H -0.267 3.188 -0.309", "H -2.038 -0.348 0.307", "H -0.856 0.698 -2.896", "H 0.019 0.399 2.018"], "intermediate 5": ["N 0.002 1.186 1.378", "Si -0.075 0.654 -0.488", "N -0.159 0.177 -2.386", "N -0.559 2.495 -0.989", "N 0.448 -1.155 -0.040", "Si 2.163 -1.624 -0.281", "O 1.587 1.047 -0.756", "O -1.736 0.302 -0.362", "O -0.212 -1.274 2.531", "O -2.603 -1.480 1.598", "H -0.826 1.728 1.643", "H 0.816 1.747 1.645", "H 0.714 0.377 -2.886", "H -0.366 -0.815 -2.536", "H -0.127 2.793 -1.869", "H -1.572 2.612 -1.092", "H 0.222 -1.311 1.015", "H 3.008 -0.897 0.684", "H 2.570 -1.423 -1.685", "H 2.224 -3.076 0.026", "H -2.743 -2.366 1.232", "H 0.268 -1.887 3.105", "H 2.016 1.681 -0.168", "H -1.690 -1.513 2.048", "H -0.173 -1.827 -0.506", "H -0.257 3.186 -0.294", "H -2.037 -0.353 0.309", "H -0.905 0.679 -2.877", "H 0.001 0.336 2.002"], "saddle 6": ["N 0.085 -0.234 -1.736", "Si -0.627 -0.126 0.085", "N 1.039 0.547 0.598", "N -0.021 -1.972 0.332", "N -1.231 1.754 -0.311", "Si -1.993 2.640 1.067", "O -1.142 -0.001 1.724", "O -2.114 -0.710 -0.577", "O 2.719 -1.304 0.811", "O 2.742 -1.439 -1.823", "H -0.553 -0.767 -2.333", "H 0.197 0.677 -2.192", "H 1.443 1.220 -0.058", "H 1.923 -0.336 0.749", "H 0.952 -2.044 0.671", "H -0.087 -2.548 -0.512", "H -1.908 1.692 -1.082", "H -0.990 2.814 2.131", "H -2.381 3.968 0.531", "H -3.201 1.911 1.489", "H 2.848 -1.445 -0.823", "H 3.482 -1.048 1.347", "H -1.949 -0.476 1.963", "H 2.747 -2.371 -2.086", "H -0.465 2.329 -0.687", "H -0.615 -2.428 1.030", "H -2.888 -0.644 -0.003", "H 0.972 1.036 1.494", "H 1.017 -0.695 -1.800"], "intermediate 6": ["N 0.166 -0.095 -1.695", "Si -0.619 -0.074 0.115", "N 0.968 0.570 0.711", "N -0.005 -1.928 0.402", "N -1.287 1.799 -0.300", "Si -2.094 2.642 1.071", "O -1.293 -0.017 1.707", "O -2.043 -0.691 -0.680", "O 3.130 -1.087 0.631", "O 2.411 -2.007 -1.822", "H -0.551 -0.280 -2.401", "H 0.607 0.793 -1.953", "H 1.347 1.351 0.174", "H 2.337 -0.452 0.691", "H 0.493 -2.006 1.292", "H 0.629 -2.299 -0.314", "H -1.944 1.724 -1.086", "H -1.136 2.786 2.181", "H -2.461 3.991 0.570", "H -3.323 1.912 1.428", "H 2.789 -1.744 -0.943", "H 3.916 -0.522 0.659", "H -2.115 -0.501 1.855", "H 2.417 -2.975 -1.829", "H -0.522 2.389 -0.650", "H -0.802 -2.569 0.446", "H -2.825 -0.788 -0.121", "H 0.911 0.893 1.677", "H 0.900 -0.813 -1.817"], "saddle 7": ["N 0.379 1.489 -0.008", "Si -0.025 -0.392 -0.341", "N -1.085 -0.108 -1.735", "N -0.091 -2.352 -0.355", "N 1.388 -0.762 1.685", "Si 3.122 -0.924 1.436", "O -1.196 -0.438 0.878", "O 1.497 -0.409 -1.112", "O -2.830 1.838 0.990", "O -2.311 2.364 -1.646", "H 1.174 1.638 0.618", "H 0.621 1.955 -0.888", "H -1.951 -0.649 -1.719", "H -0.650 -0.246 -2.647", "H 0.625 -2.821 0.208", "H -0.996 -2.676 0.000", "H -2.730 2.140 0.052", "H 3.844 -1.205 2.706", "H 3.633 0.348 0.881", "H 3.357 -2.056 0.512", "H -2.567 2.595 1.534", "H -1.741 0.373 0.982", "H 0.959 -1.580 2.126", "H -3.076 2.331 -2.239", "H 1.135 0.026 2.288", "H 0.002 -2.727 -1.305", "H 1.770 -1.231 -1.541", "H -1.852 1.472 -1.754", "H -0.408 2.008 0.393"], "the products' complex": ["N -0.645 -0.440 -1.337", "Si -1.514 -0.117 0.400", "N -2.409 0.204 2.112", "N -1.352 -1.804 0.785", "N 2.029 1.502 -0.411", "Si 1.912 2.710 -1.659", "O -0.356 0.950 0.884", "O -2.886 0.500 -0.326", "O 1.326 -2.199 1.635", "O 2.066 -1.502 -0.917", "H 0.308 -0.842 -1.244", "H -0.546 0.418 -1.889", "H -2.608 1.202 2.231", "H -1.834 -0.074 2.913", "H -1.939 -2.207 1.514", "H 1.574 -1.514 2.274", "H 2.290 0.557 -0.713", "H 1.464 3.975 -1.028", "H 0.895 2.239 -2.633", "H 3.178 2.971 -2.396", "H 2.354 -2.286 -1.406", "H 0.365 -2.034 1.439", "H 0.474 1.132 0.359", "H 1.906 -1.810 0.010", "H 2.613 1.751 0.391", "H -1.270 -2.479 0.025", "H -2.916 0.569 -1.290", "H -3.306 -0.284 2.202", "H -1.175 -1.090 -1.926"], "saddle 8": ["N -1.334 0.771 -1.991", "Si 0.009 0.439 -1.000", "N -0.865 -1.167 -0.339", "N 0.887 2.069 -1.681", "N -0.049 1.187 0.686", "Si -1.576 2.063 1.121", "O 1.958 -2.890 -0.730", "O 1.411 -0.339 -1.335", "O 0.505 -0.442 2.628", "O 0.729 -2.599 1.558", "H -2.142 0.161 -2.075", "H -1.392 1.559 -2.630", "H -1.033 -1.815 -1.117", "H -1.786 -1.000 0.081", "H 1.098 1.957 -2.679", "H 0.339 2.932 -1.597", "H 0.737 1.840 0.808", "H -2.669 1.078 1.007", "H -1.744 3.198 0.194", "H -1.405 2.523 2.514", "H 0.609 -1.542 2.165", "H 2.913 -2.990 -0.605", "H 1.575 -1.300 -1.125", "H 1.559 -2.889 0.194", "H 0.154 0.440 1.513", "H 1.789 2.244 -1.226", "H -0.222 -0.470 3.268", "H -0.314 -1.711 0.366", "H 0.262 -3.304 2.028"], "intermediate 7": ["N -1.353 0.782 -1.986", "Si -0.013 0.428 -1.001", "N -0.880 -1.169 -0.346", "N 0.865 2.073 -1.647", "N -0.086 1.182 0.701", "Si -1.629 2.067 1.121", "O 1.945 -2.862 -0.746", "O 1.397 -0.333 -1.328", "O 0.267 -0.549 2.783", "O 0.620 -2.675 1.429", "H -2.159 0.171 -2.083", "H -1.407 1.575 -2.619", "H -1.051 -1.807 -1.131", "H -1.802 -1.004 0.072", "H 1.085 1.972 -2.645", "H 0.317 2.937 -1.563", "H 0.703 1.830 0.838", "H -2.714 1.079 0.990", "H -1.759 3.193 0.179", "H -1.463 2.528 2.513", "H 0.444 -1.454 2.319", "H 2.891 -2.948 -0.557", "H 1.571 -1.298 -1.123", "H 1.470 -2.886 0.167", "H 0.074 0.460 1.477", "H 1.764 2.245 -1.185", "H 1.076 -0.333 3.269", "H -0.327 -1.739 0.360", "H 0.154 -3.464 1.741"], "saddle 9": ["N -1.355 0.762 -1.982", "Si -0.015 0.368 -1.001", "N -0.799 -1.169 -0.304", "N 0.862 2.046 -1.686", "N -0.041 1.197 0.685", "Si -1.586 2.075 1.103", "O 2.076 -2.910 -0.776", "O 1.420 -0.343 -1.390", "O 0.567 -0.445 2.871", "O 0.518 -2.566 1.324", "H -2.166 0.155 -2.062", "H -1.407 1.550 -2.620", "H -0.990 -1.826 -1.067", "H -1.715 -0.998 0.123", "H 1.059 1.935 -2.686", "H 0.315 2.909 -1.596", "H 0.741 1.860 0.780", "H -2.670 1.082 0.998", "H -1.728 3.188 0.147", "H -1.415 2.559 2.487", "H 0.553 -1.332 2.397", "H 3.014 -2.945 -0.536", "H 1.604 -1.294 -1.178", "H 1.574 -2.913 0.092", "H 0.148 0.508 1.466", "H 1.771 2.222 -1.245", "H -0.154 -0.485 3.516", "H -0.147 -1.878 0.539", "H -0.033 -3.313 1.599"], "intermediate 8": ["N 1.605 -1.992 0.352", "Si 1.044 -0.093 0.144", "N 0.617 -0.424 -1.523", "N 2.593 0.417 0.664", "N 0.431 1.783 -0.030", "Si 0.022 2.661 1.493", "O -2.052 -1.164 -1.507", "O -1.673 -2.564 0.830", "O -0.169 -0.308 1.264", "O -2.208 1.622 -1.305", "H 0.848 -2.646 0.125", "H 1.873 -2.195 1.320", "H 1.125 -1.175 -1.991", "H 0.583 0.370 -2.163", "H 3.359 -0.220 0.862", "H 2.904 1.383 0.664", "H 1.094 2.326 -0.597", "H -1.387 2.371 1.815", "H 0.199 4.105 1.219", "H 0.937 2.235 2.568", "H -1.969 -2.175 -0.028", "H -1.069 -0.972 -1.586", "H -2.309 -1.585 -2.342", "H 2.405 -2.254 -0.234", "H -2.477 -2.656 1.363", "H -0.686 -1.147 1.243", "H -0.450 1.755 -0.585", "H -2.318 0.647 -1.380", "H -2.869 1.898 -0.652"], "saddle 10": ["N -2.083 -1.285 0.656", "Si -0.663 -0.104 0.861", "N -1.112 1.030 -0.364", "N -0.785 0.189 2.524", "N 1.445 1.844 1.144", "Si 2.887 1.053 1.718", "O -0.640 -0.106 -2.873", "O 0.617 -1.015 0.464", "O -2.067 -2.293 -1.993", "O 1.820 -0.791 -1.909", "H -2.014 -2.080 1.303", "H -3.003 -0.858 0.822", "H -0.579 1.899 -0.383", "H -2.105 1.273 -0.382", "H -0.193 0.860 3.004", "H -1.675 0.069 3.005", "H 1.543 2.274 0.221", "H 2.536 0.206 2.882", "H 3.428 0.228 0.614", "H 3.956 1.996 2.156", "H -0.903 0.470 -3.607", "H -0.849 0.390 -2.031", "H 1.043 2.547 1.768", "H -2.104 -1.690 -0.313", "H 1.082 -0.904 -0.411", "H -1.560 -1.576 -2.443", "H -1.508 -3.082 -2.064", "H 2.446 -0.051 -1.933", "H 1.041 -0.492 -2.437"], "saddle 11": ["N -2.189 1.475 -1.845", "Si -1.280 0.623 -0.260", "N -2.477 1.334 0.755", "N -1.518 -0.957 -0.998", "N 0.188 1.458 -0.691", "Si 1.703 1.503 0.130", "O 0.893 -2.190 -1.552", "O -0.473 -0.200 1.169", "O 0.867 -2.206 1.104", "O 3.246 -1.802 2.256", "H -2.180 2.499 -1.798", "H -3.173 1.197 -1.920", "H -2.460 1.244 1.766", "H -3.089 2.089 0.460", "H -2.145 -1.020 -1.799", "H 0.031 -1.676 -1.479", "H 0.165 2.053 -1.517", "H 2.440 0.212 0.109", "H 2.545 2.512 -0.567", "H 1.585 1.908 1.556", "H -1.747 1.224 -2.735", "H 1.541 -1.556 -1.895", "H 3.583 -0.928 2.001", "H 0.204 -1.200 1.174", "H -0.471 0.233 2.035", "H 1.753 -2.050 1.538", "H 1.031 -2.305 0.120", "H -1.781 -1.694 -0.343", "H 3.207 -1.778 3.226"], "intermediate 9": ["N -2.202 0.124 -1.156", "Si -0.588 0.242 0.217", "N 0.882 0.234 1.276", "N 0.182 1.172 -1.061", "N -1.734 0.914 1.336", "Si -1.466 1.431 2.963", "O 1.081 -0.540 -3.056", "O -0.528 -1.463 0.078", "O 1.551 -2.292 -1.259", "O 3.063 -0.915 0.194", "H -1.909 -0.286 -2.049", "H -2.988 -0.441 -0.820", "H 0.798 -0.337 2.118", "H 1.204 1.157 1.573", "H -0.396 1.810 -1.607", "H 0.772 0.134 -2.373", "H -2.695 1.050 1.025", "H -0.462 2.522 3.070", "H -1.004 0.333 3.854", "H -2.763 1.938 3.482", "H -2.591 1.046 -1.377", "H 1.864 -0.151 -3.475", "H 2.262 -0.442 0.636", "H 0.706 -2.103 -0.724", "H -1.321 -1.923 -0.230", "H 2.287 -1.821 -0.678", "H 1.441 -1.678 -2.080", "H 1.028 1.669 -0.783", "H 3.525 -1.384 0.906"], "saddle 12": ["N -2.200 0.131 -1.147", "Si -0.599 0.224 0.209", "N 0.885 0.205 1.277", "N 0.191 1.154 -1.055", "N -1.722 0.912 1.343", "Si -1.451 1.439 2.967", "O 1.081 -0.536 -3.094", "O -0.542 -1.475 0.081", "O 1.612 -2.299 -1.250", "O 2.971 -0.890 0.175", "H -1.914 -0.283 -2.040", "H -2.993 -0.425 -0.810", "H 0.782 -0.361 2.121", "H 1.196 1.131 1.582", "H -0.376 1.797 -1.606", "H 0.776 0.118 -2.395", "H -2.682 1.058 1.036", "H -0.433 2.520 3.064", "H -0.998 0.343 3.865", "H -2.742 1.963 3.481", "H -2.578 1.058 -1.368", "H 1.849 -0.124 -3.517", "H 2.139 -0.409 0.658", "H 0.754 -2.157 -0.749", "H -1.328 -1.934 -0.249", "H 2.343 -1.704 -0.597", "H 1.487 -1.716 -2.071", "H 1.041 1.643 -0.774", "H 3.451 -1.380 0.861"]}, "notes_on_the_results": {"doubts": ["Another path's highest level is nearly as low, and its barrier differs by over 10 kJ/mol. Which of the two is taken is uncertain."]}, "run_times": ["search by a learned potential (OrbMol-v2) plus a model of solvation (29 atoms): 668 s on 32 vCPUs (Intel Xeon).", "convergence of saddles, with the descents to their ends, by B3LYP-D4 in C-PCM water, in PySCF, 17 runs (29 atoms): 348 to 1,207 s each on 8 vCPUs (AMD EPYC, Intel Xeon).", "relaxation of the lowest candidates by B3LYP-D4 in C-PCM water, in PySCF, 14 runs (29 atoms): 41 to 522 s each on 8 vCPUs (AMD EPYC, Intel Xeon).", "vibrations by B3LYP-D4 in C-PCM water, in PySCF, 25 runs (16 to 29 atoms): 174 to 1,043 s each on 16 vCPUs (AMD EPYC, Intel Xeon).", "def2-TZVPD single points in PySCF, in four functionals in SMD water, and in ωB97M-V also in C-PCM and a vacuum, 33 runs (3 to 29 atoms): 18 to 1,005 s each on 4 vCPUs (AMD EPYC, Intel Xeon).", "search by a learned potential (OrbMol-v2) plus a model of solvation, 3 runs (12 to 16 atoms): 99 to 310 s each on 16 vCPUs (AMD EPYC).", "relaxation of the lowest candidates by B3LYP-D4 in C-PCM water, in PySCF, 5 runs (3 to 16 atoms): 17 to 183 s each on 4 vCPUs (AMD EPYC, Intel Xeon).", "vibrations by B3LYP-D4 in C-PCM water, in PySCF, 4 runs (3 to 13 atoms): 7 to 191 s each on 4 vCPUs (AMD EPYC, Intel Xeon).", "search by a learned potential (OrbMol-v2) plus a model of solvation, 2 runs (3 to 7 atoms): 10 to 22 s each on 4 vCPUs (AMD EPYC)."]}